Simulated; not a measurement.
{"formula": "C18H12BeN2O2S2", "space_group": "Aea2", "property": "orbital make-up of the electronic states", "method": {"name": "r²SCAN+rVV10, with Löwdin's projections of the states", "program": "our DFT code", "known_error": "In our tests on 61 crystals, our DFT code and VASP agreed within 0.05 eV on a centre and 1 point on a share nine times in ten, but another choice of orbitals often changes a share by 10 to 60% of itself, and typically moves a centre by 0.1 eV, or by 0.3 for an early metal's d and 0.7 for a metal's p."}, "notes": ["Our DFT code projects the states on free atoms' orbitals, made orthogonal by Löwdin's method, and our own script averages over energy, so counts and shares are approximate.", "A shell's centre is the mean energy of the middle 80% of its filled states, over all its element's atoms, and its marks are the means around their 10% and 90% points. Its count includes its share of the bonds, so a formally empty shell has one too.", "Energies are from the valence-band top, and states are counted down to −12 eV. A shell may have gaps between its marks, so its centre is a mean and needn't be a level. Weight in a distant band can pull a mark far out, and the centre too.", "The shares of the highest filled and the lowest empty state are means over any states that are degenerate with them. Those within 0.3 eV can differ, since a flatter band nearby can outweigh that state.", "The rest of the states lies in shells that aren't named, such as most elements' outer s, or in no orbital, as between the atoms.", "The remaining notes are on the crystal's structure and ground state.", "In a crystal of molecules, the gap in r²SCAN+rVV10 was typically 35 to 45% narrower than by G₀W₀ in our tests."], "caution": "Some of these results are doubtful; see the notes after them.", "values": {"filled_shells": {"N 2p": {"electrons_per_atom": 3.5, "centre_eV": -5.46, "lower_mark_eV": -10.0, "upper_mark_eV": -2.2}, "H 1s": {"electrons_per_atom": 0.7, "centre_eV": -6.38, "lower_mark_eV": -10.3, "upper_mark_eV": -3.8}, "C 2p": {"electrons_per_atom": 2.8, "centre_eV": -5.22, "lower_mark_eV": -9.9, "upper_mark_eV": -1.1}, "O 2p": {"electrons_per_atom": 4.8, "centre_eV": -3.95, "lower_mark_eV": -8.1, "upper_mark_eV": -0.9}, "S 3p": {"electrons_per_atom": 3.7, "centre_eV": -4.15, "lower_mark_eV": -8.4, "upper_mark_eV": -1.9}}, "shares_within_0.3_eV_of_the_valence_band_top_percent": {"C 2p": 67, "O 2p": 22, "S 3p": 5, "N 2p": 4, "the rest": 2}, "shares_within_0.3_eV_of_the_conduction_band_bottom_percent": {"C 2p": 67, "S 3p": 15, "N 2p": 11, "O 2p": 2, "the rest": 5}, "shares_of_the_highest_filled_state_percent": {"C 2p": 66, "O 2p": 21, "S 3p": 6, "N 2p": 4, "the rest": 2}, "shares_of_the_lowest_empty_state_percent": {"C 2p": 68, "S 3p": 17, "N 2p": 9, "O 2p": 1, "the rest": 5}}, "structure": {"cell": {"a": 10.049, "b": 13.873, "c": 11.163}, "sites": [["N", "8b", 0.1303, 0.042, 0.0019], ["H", "8b", 0.0604, 0.1018, 0.2219], ["H", "8b", 0.1425, 0.2701, 0.2188], ["H", "8b", 0.1374, 0.4418, 0.8461], ["H", "8b", 0.1181, 0.0092, 0.6927], ["H", "8b", 0.1743, 0.4167, 0.603], ["H", "8b", 0.248, 0.3167, 0.965], ["Be", "4a", 0, 0, 0.9164], ["C", "8b", 0.0027, 0.1771, 0.8421], ["C", "8b", 0.0102, 0.1565, 0.2746], ["C", "8b", 0.0571, 0.2501, 0.2726], ["C", "8b", 0.1001, 0.3685, 0.8445], ["C", "8b", 0.1148, 0.2028, 0.9135], ["C", "8b", 0.1614, 0.2981, 0.9121], ["C", "8b", 0.1775, 0.131, 0.9872], ["C", "8b", 0.1889, 0.0362, 0.6281], ["C", "8b", 0.2047, 0.4893, 0.581], ["O", "8b", 0.0454, 0.4106, 0.3388], ["S", "8b", 0.1801, 0.1507, 0.5706]], "relaxed_in": "r²SCAN+rVV10", "starting_structure": "a measured one from the Crystallography Open Database"}, "ground_state": {"method": "r²SCAN+rVV10", "program": "our DFT code", "energy_above_hull_meV_per_atom": 217, "magnetic_order": "none"}, "notes_on_the_results": {"notes": ["What a shell has below the lowest energy that is counted, as in the 2s bands of N, O and F, is left out, so its count can be short. That limit may run through a band here, so the marks and centres of H 1s may depend on it."]}, "run_times": {"this_property": ["Our DFT code, r²SCAN+rVV10 single point with density of states (74 atoms, 3×3×3 k-mesh, 294-point k-mesh for the density of states): 5.5 min on 16 vCPUs (Intel Xeon)."]}}